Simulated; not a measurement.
{"formula": "Ba2Pd6BP", "space_group": "R-3m", "property": "relaxed structure and formation energy", "method": {"name": "r²SCAN", "program": "dft", "known_error": "On alloys and other crystals with few anions or none in our tests, it missed measured formation enthalpies by 0.05 eV per atom and volumes by 1.5% on average. Its competing phases and elements may have used any of our builds. Put on one zero, their energies agreed within 0.13 meV per atom in nine of ten, but about one magnetic run in fifty ended in another state."}, "notes": ["A learned potential took the relaxation's first steps, and DFT finished it. No distortion of lower symmetry was looked for, except any that an order of spins or orbitals brings, so the crystal may be unstable against one.", "The hull is built from a list of measured and predicted phases of these elements, in the same method. Most of those were relaxed by a learned potential and then loosely by DFT, which in a few left the potential's cell as it was.", "In our tests the cohesive energies of 22 transition metals missed by 0.4 eV per atom on average, and a compound carries its elements' errors in proportion.", "The states at the Fermi level are averaged over about 0.1 eV.", "Our list of phases has no other structure of this formula, so none was compared."], "structure": {"cell": {"a": 6.106, "c": 17.622}, "sites": [["Ba", "6c", 0, 0, 0.2193], ["Pd", "18h", 0.1537, 0.8463, 0.6087], ["B", "3a", 0, 0, 0], ["P", "3b", 0, 0, 0.5]], "relaxed_in": "r²SCAN", "before_relaxation": {"source": "a calculated one from the Alexandria database", "space_group": "R-3m", "cell": {"a": 6.141, "c": 17.886}, "sites": [["Ba", "6c", 0, 0, 0.2204], ["Pd", "18h", 0.1551, 0.8449, 0.6077], ["B", "3a", 0, 0, 0], ["P", "3b", 0, 0, 0.5]]}}, "values": {"formation_energy_eV_per_atom": -0.623, "energy_above_hull_meV_per_atom": 70, "cohesive_energy_eV_per_atom": 4.45, "band_gap_eV": 0.0, "states_at_fermi_level_per_eV_per_atom": 0.4, "unenhanced_sommerfeld_coefficient_mJ_per_K2_per_mol_of_atoms": 0.93, "density_g_per_cm3": 8.36, "volume_Å3_per_atom": 18.97, "magnetic_order": "none", "dimensions_of_bonding": 3, "is_polar": false, "nearest_neighbours_Å": {"Pd–B": 2.16, "Pd–P": 2.51, "Ba–Pd": 3.21}, "neighbours": {"Ba": "12 Pd (6 at 3.21, 3 at 3.42 and 3 at 3.44 Å), 3 P at 3.65 Å, 1 B at 3.86 Å and 3 Ba at 3.98 Å [3 more B at 4.06 Å]", "Pd": "1 B at 2.16 Å, 1 P at 2.51 Å, 4 Pd (2 at 2.79 and 2 at 2.82 Å) and 4 Ba (2 at 3.21, 1 at 3.42 and 1 at 3.44 Å) [2 more Pd at 3.29 Å]", "B": "6 Pd at 2.16 Å [BPd₆ octahedron, angles 81 to 99°]", "P": "6 Pd at 2.51 Å and 6 Ba at 3.65 Å [PPd₆Ba₆ icosahedron]"}, "lowest_mixture_of_other_formulas": [{"formula": "BaPd3P", "space_group": "I4_1md", "share_of_atoms": 0.5, "formation_energy_eV_per_atom": -0.837, "structure_is_from": "OQMD"}, {"formula": "BaPd4B", "space_group": "Pnma", "share_of_atoms": 0.343, "formation_energy_eV_per_atom": -0.524, "structure_is_from": "the Materials Project"}, {"formula": "BaPd2", "space_group": "Fd-3m", "share_of_atoms": 0.107, "formation_energy_eV_per_atom": -0.648, "structure_is_from": "the Materials Project"}, {"formula": "BaB6", "space_group": "Pm-3m", "share_of_atoms": 0.05, "formation_energy_eV_per_atom": -0.503, "structure_is_from": "the Materials Project"}], "energy_above_that_mixture_meV_per_atom": 70}, "notes_on_the_results": {"notes": ["Through its 3 P, Ba shares edges with 3 Ba, and corners with 9 Ba (Ba–P–Ba 114 to 180°). That count leaves out Pd and B.", "The formation energy is relative to bcc Ba, fcc Pd (ferromagnetic in r²SCAN, unlike the real metal; the moments lower that metal by about 10 meV per Pd atom), α-rhombohedral B and black P (measured enthalpies usually start from red P or else from white P, which lies higher).", "No lower state came from starting with parallel spins."]}, "run_times": {"relaxation_and_ground_state": ["The learned potential PET-MAD, first guess at the structure, which DFT may not use (10 atoms): 11 s on 4 vCPUs (AMD EPYC).", "r²SCAN single point, 5 runs (10 atoms): from 10 s (196 k-points, light settings) to 20 s (448 k-points) on 4 vCPUs (AMD EPYC), summing to 78 s.", "r²SCAN relaxation (10 atoms, 6×6×6 k-mesh, 6 steps): 10 s on 16 vCPUs (AMD EPYC).", "r²SCAN single point with band energies (10 atoms, 245 k-points, bands at 162 k-points): 12 s on 16 vCPUs (AMD EPYC).", "Together these used 12 vCPU-minutes."]}}